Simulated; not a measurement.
{"formula": "FeSeS", "space_group": "P2_1/c", "property": "band gap", "method": {"name": "HSE06, without phonons or spin–orbit coupling, but for the values that name the coupling", "program": "dft", "known_error": "In our tests on eight compounds of Cr, Fe, Co or Ni without moments, HSE06's gap was always wider than the measured one, by 0.5 to 2.3 eV, about as much as it lay above plain r²SCAN's."}, "notes": ["If this gap lies between the filled and the empty d levels of Fe, HSE06 may overstate it, since in pyrite it sets such levels over 1 eV farther apart than GW does (Zhang and Jiang, 2021, Front. Chem. 9, 747972).", "HSE06's band edges were sought on its k-mesh, at points where the ground state's bands lie at or near their edges, and where its own levels pointed to a narrower gap. So a place that symmetry doesn't fix is usually taken from those bands, and is only rough.", "Coordinates of k are in the reciprocal axes of the conventional cell."], "structure": {"cell": {"a": 5.785, "b": 5.581, "c": 5.777, "beta": 105.93}, "sites": [["Fe", "4e", 0.2378, 0.0094, 0.2445], ["Se", "4e", 0.3505, 0.627, 0.148], ["S", "4e", 0.1416, 0.1267, 0.856]], "relaxed_in": "r²SCAN", "starting_structure": "a calculated one from the Alexandria database"}, "values": {"band_gap_eV": 1.87, "gap_type": "indirect", "valence_top_at": "near k = (0.38, 0, −0.38)", "conduction_bottom_at": "near k = (0, 0.33, 0)", "least_direct_gap_eV": 2.37, "least_direct_gap_at": "near k = (0.38, 0, −0.38)", "band_gap_with_spin_orbit_eV": 1.85}, "ground_state": {"method": "r²SCAN", "program": "dft", "energy_above_hull_meV_per_atom": 27, "band_gap_eV": 1.04, "magnetic_order": "none"}, "notes_on_the_results": {"notes": ["The gap with spin–orbit coupling is HSE06's, less the 0.02 eV that the coupling takes from the gap in r²SCAN on this structure."]}, "run_times": {"this_property": ["HSE06 single point with band energies (12 atoms, 90 k-points, bands at 11 k-points): 21 s on 16 vCPUs (AMD EPYC).", "r²SCAN+SOC single point with band energies (12 atoms, 48 k-points, with a search for the band edges over many further k-points): 12 s on 16 vCPUs (AMD EPYC).", "Together these used 8.8 vCPU-minutes.", "Of these, the runs added for a study of the band edges with spin–orbit coupling (methods run: r²SCAN+SOC) used 3.2 vCPU-minutes.", "A calculation may also rest on runs that weren't added for it."]}}